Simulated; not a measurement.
{"formula": "Y3Rh2Si3", "space_group": "Cmcm", "property": "Bader charges", "method": {"name": "r²SCAN, with Bader's analysis of the density", "program": "our DFT code", "known_error": "In our tests on over 100 crystals, our DFT code's and VASP's mean charges of an element differed by 0.01 e in the median, and by about 0.3 e at most, in perchlorates, where our DFT code's match a calculation with all the electrons."}, "notes": ["Sites are numbered by element in the order of the structure's list, and are given only where an element's atoms differ by 0.05 e or more.", "A Bader charge is not an oxidation state: in a salt it's usually smaller, and in an alloy it also counts how the atoms share the space.", "Our own script averages the atoms' charges, and gives any maximum of the density on a bond between two like atoms of a non-metal or metalloid to those atoms.", "Electrons between the atoms, as in an electride, count as an atom's unless the density has a maximum there."], "values": {"mean_charges_e": {"Y": 1.65, "Rh": -1.3, "Si": -0.78}, "charges_of_unlike_sites_e": {"Si1": -1.56, "Si2": -0.39}, "mean_basin_volumes_Å3": {"Y": 15.5, "Rh": 22.1, "Si": 20.7}}, "structure": {"cell": {"a": 4.177, "b": 10.655, "c": 13.749}, "sites": [["Y", "4c", 0, 0.1445, 0.25], ["Y", "8f", 0, 0.4203, 0.1136], ["Rh", "8f", 0, 0.2854, 0.5794], ["Si", "4c", 0, 0.8361, 0.25], ["Si", "8f", 0, 0.1117, 0.0396]], "relaxed_in": "r²SCAN", "starting_structure": "a calculated one from the Materials Project"}, "ground_state": {"method": "r²SCAN", "program": "our DFT code", "energy_above_hull_meV_per_atom": 5, "magnetic_order": "none"}, "run_times": {"this_property": ["Our DFT code, r²SCAN single point with Bader charges (16 atoms, 288 k-points): 17 s on 16 vCPUs (AMD EPYC)."]}}